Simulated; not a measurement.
{"formula": "Cd2SnSiAs4", "space_group": "I-4", "property": "point defect", "of": {"defect": "As vacancy"}, "method": {"name": "HSE06 supercell at one k-point, with the atoms held where r²SCAN+rVV10 left them after a search in PBEsol, and corrected for its size", "program": "VASP 6.6.1, with our DFT code for the band gap and the permittivities, our DFT code for the step to the valence-band top, and pydefect 0.10.1 for the correction", "known_error": "Seven anion vacancies' levels were 0.5 eV from measured ones on average. Any check of this hybrid's levels against measurement, here or in the notes, used r²SCAN's step from the supercell's highest filled level to the valence-band top. None was repeated with the hybrid's own step, which is used here. That step is calculated in our DFT code, and is taken to be the same in VASP."}, "notes": ["Charges from +3 to −3 were calculated, in a supercell of 48 atoms whose images lie 11.1 Å apart. There, at one mean-value k-point, away from Γ, VASP relaxed 21 defect structures with PBEsol, and then, with r²SCAN+rVV10, the best at each charge that the defect held. A relaxation stops, often at its first step in the second functional, once it is predicted to gain under 4 meV more in the first or 8 meV in the second, and that gain is counted. One that runs out of steps may have up to 50 meV left. The size correction (after Kumagai and Oba) uses a static permittivity of 15.1 to 15.3 by axis.", "Only the nearest neighbours are listed, so longer bonds may be left out."], "caution": "Some of these results are doubtful; see the notes after them.", "values": {"host_band_gap_eV": 0.91, "stable_charges": [1, 0, -1], "transition_levels": [{"charges": "+1/0", "above_valence_band_eV": 0.57, "below_conduction_band_eV": 0.34}, {"charges": "0/-1", "above_valence_band_eV": 0.7, "below_conduction_band_eV": 0.21}]}, "structure": {"cell": {"a": 6, "c": 11.447}, "sites": [["Cd", "2a", 0, 0, 0], ["Cd", "2c", 0, 0.5, 0.25], ["Sn", "2b", 0, 0, 0.5], ["Si", "2d", 0, 0.5, 0.75], ["As", "8g", 0.2279, 0.2697, 0.6333]], "relaxed_in": "r²SCAN+rVV10", "starting_structure": "a calculated one, made by putting other elements into a structure from the Materials Project or the Crystallography Open Database and relaxing it with the learned potential PET-OMat"}, "ground_state": {"method": "r²SCAN+rVV10", "program": "our DFT code", "energy_above_hull_meV_per_atom": 2, "magnetic_order": "none"}, "notes_on_the_results": {"notes": ["VASP then ran HSE06 on five of the defect's structures and on the perfect cell, with the atoms held. Those are the states that were stable in r²SCAN or might become so, and the hybrid hasn't tested any other charge. The valence-band top is the perfect cell's highest level, moved by HSE06's own step from its k-point to the true top, and the gap of 0.9 eV is HSE06's by our DFT code. These values leave out spin–orbit coupling, which narrows the ground state's gap by 0.07 eV. The step from the perfect cell's highest filled level to the valence-band top is 0.31 eV, by two HSE06 runs in our DFT code on r²SCAN+rVV10's structures: the perfect supercell at its one k-point, and the crystal's own cell on a k-mesh. Having only one k-point shifts that level, usually downwards through the exact exchange, and counting the step from it cancels that error.", "As the Fermi level rises through the gap, the defect's charge goes from +1 to 0, then −1. (+1/0) lies 0.57 eV above the valence-band top and 0.34 eV below the conduction-band bottom. (0/−1) lies 0.70 eV above the valence-band top and 0.21 eV below the conduction-band bottom.", "Counting from the valence-band top, the study from r²SCAN+rVV10's energies, in the same gap, has (+1/0) at 0.54 eV; (0/−1) at 0.57 eV.", "At a charge of +1, its nearest Si (at first 2.36 Å away) moves about 0.3 Å outwards, its nearest Sn (at first 2.61 Å away) moves about 0.6 Å inwards, and its 2 nearest Cd (at first 2.63 to 2.66 Å away) move about 0.25 Å outwards. At a charge of 0, with one unpaired electron and 31% of the atoms' spin on one Si, its nearest Si (at first 2.36 Å away) moves about 0.1 Å inwards, its nearest Sn (at first 2.61 Å away) moves about 0.6 Å inwards, and its 2 nearest Cd (at first 2.63 to 2.66 Å away) move about 0.25 Å outwards. At a charge of −1, one Cd atom nearby moves 1.2 Å towards the site, and then has 1 Si at 2.78 Å, 3 As at 2.95 to 3.00 Å, 1 Sn at 3.08 Å and 1 Cd at 3.54 Å.", "The charge 0 is stable by only 0.07 eV, which is within this method's error, so it may not be stable at all.", "The remaining notes are on the crystal's structure and ground state.", "At its size, the gap in r²SCAN+rVV10 is typically 20 to 40% too narrow, by our tests, and can be under half the real one."]}, "run_times": {"this_property": ["Our DFT code, r²SCAN single point, 2 runs (8 atoms): 10 s (4×4×4 k-mesh) and 17 s (200 k-points) on 4 vCPUs (AMD EPYC).", "Our DFT code, r²SCAN single point with band energies, 3 runs (8 atoms, 5×5×5 k-mesh): from 9 s (bands at 4 k-points) to 34 s (bands at 97 k-points) on 4 vCPUs (AMD EPYC), summing to 54 s.", "Our DFT code, HSE06 single point with band energies (8 atoms, 75 k-points, bands at 3 k-points): 76 s on 16 vCPUs (AMD EPYC).", "Our DFT code, r²SCAN DFPT Γ-point phonons, permittivity and Born charges with their ground state (8 atoms, 200 k-points, further k-points of its own for the field's response): 2.5 min on 16 vCPUs (AMD EPYC).", "pydefect, finite-size charge corrections, 28 runs: 2 to 5 s each on 4 vCPUs, summing to 80 s.", "Our DFT code, HSE06 single point of the perfect supercell for the step to the valence-band top (48 atoms, 1 k-point): 9 s on 16 vCPUs (Intel Xeon).", "Our DFT code, HSE06 single point with band edges for the step to the valence-band top (8 atoms, 125 k-points): 9 s on 16 vCPUs (Intel Xeon).", "Its runs, timed or not, include those on the perfect crystal, and the semilocal search for the defect's structures."]}}